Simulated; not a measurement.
{"formula": "Na2ZnGeBr6", "space_group": "R3", "property": "spin–orbit splittings at the band edges", "method": {"name": "r²SCAN with spin–orbit coupling", "program": "dft", "known_error": "In our tests on 11 semiconductors with no atom heavier than tellurium, r²SCAN's split-off energies were typically 5% under the measured ones (in Carrier and Wei, arXiv:cond-mat/0403409), while its gaps are usually too narrow, and its spin splittings have had only one test against measurement (Sakano et al., arXiv:1205.3005)."}, "notes": ["The bands, and so the gap, were made self-consistent with spin–orbit coupling, with no atom moved.", "Coordinates of k are in the reciprocal axes of the conventional cell.", "The remaining notes are on the crystal's structure and ground state.", "The gap of a halide in r²SCAN+rVV10 is typically 25 to 35% too narrow, by our tests."], "structure": {"cell": {"a": 7.046, "c": 20.543}, "sites": [["Na", "3a", 0, 0, 0], ["Na", "3a", 0, 0, 0.4896], ["Zn", "3a", 0, 0, 0.2459], ["Ge", "3a", 0, 0, 0.7998], ["Br", "9b", -0.0003, 0.3397, 0.9121], ["Br", "9b", 0.0252, 0.6817, 0.4061]], "relaxed_in": "r²SCAN+rVV10", "starting_structure": "a calculated one from the Alexandria database"}, "values": {"r²SCAN_gap_without_the_coupling_eV": 3.59, "r²SCAN_gap_with_the_coupling_eV": 3.57, "valence_top_at": "near k = (0, 0.44, 1.1)", "conduction_bottom_at": "zone-boundary point k = (0, 0, 1.5)", "valence_spin_splitting_meV": 3, "valence_spin_splitting_coefficient_α_eV_Å": "under 0.05", "conduction_spin_splitting_meV": 0, "conduction_spin_splitting_coefficient_α_eV_Å": "under 0.05"}, "ground_state": {"method": "r²SCAN+rVV10", "program": "dft", "energy_above_hull_meV_per_atom": 43, "magnetic_order": "none"}, "notes_on_the_results": {"notes": ["Without the coupling, neither edge is a threefold level that lies clear of the other bands, so no split-off energy is given.", "Spins at the valence edge: the band's two branches lie 3.3 meV apart. The edge lies 0.064 Å⁻¹ from the zone-boundary point k = (0, 0.5, 1), where time reversal makes them meet, and under 1 meV higher than the band there. Near that point they have no splitting that is linear in k, or one with a coefficient under 0.05 eV Å. The fit gives about 0.036, which is too small to be resolved here.", "Spins at the conduction edge: the band's two branches lie within 1 meV of each other. Near the zone-boundary point k = (0, 0, 1.5) they have no splitting that is linear in k, or one with a coefficient under 0.05 eV Å. The fit gives about 0.047, which is too small to be resolved here."]}, "run_times": {"this_property": ["r²SCAN single point, 2 runs (10 atoms): 12 s (50 k-points) and 23 s (162 k-points) on 4 vCPUs (Intel Xeon).", "r²SCAN single point with band energies, 2 runs (10 atoms, 50 k-points): 17 s (bands at 16 k-points) and 26 s (bands at 37 k-points) on 4 vCPUs (Intel Xeon).", "r²SCAN+SOC single point with band energies (10 atoms, 50 k-points, with a search for the band edges over many further k-points): 33 s on 16 vCPUs (Intel Xeon).", "Together these used 14 vCPU-minutes."]}}